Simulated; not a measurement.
{"formula": "Sr2InTaO6", "space_group": "P2_1/c", "property": "point defect", "of": {"defect": "In on Sr's site"}, "method": {"name": "r²SCAN supercell at one k-point, searched from several starting structures in PBEsol, relaxed in VASP, given its energies by single points in our DFT code, corrected for its size, and set against HSE06's band edges", "program": "VASP 6.6.1 for the supercells' structures, with our DFT code for their energies, our DFT code for the band edges and the permittivity, and pydefect 0.10.1 for the correction", "known_error": "This sort of defect wasn't checked systematically, but donors' levels deeper than 0.1 eV were 0.4 eV from measured ones on average, and anion vacancies' 0.6 eV; formation energies were 0.5 eV off for Schottky and Frenkel pairs, nearly all in halides, and a like calculation of neutral oxygen vacancies was 0.8 eV off. All those tests but the oxygen vacancies' had VASP's energies for the supercells, and not our DFT code's. The cells weren't relaxed again in our DFT code, which would usually change the energies only slightly. A capture's relaxation and emission peak are more sensitive to that."}, "notes": ["Charges from +1 to −1 were calculated, in a supercell of 80 atoms whose images lie 11.5 Å apart. There, at one mean-value k-point, away from Γ, VASP relaxed twelve defect structures with PBEsol, and then, with r²SCAN, the best at each charge that the defect held. A relaxation stops, often at its first step in the second functional, once it is predicted to gain under 4 meV more in the first or 8 meV in the second, and that gain is counted. One that runs out of steps may have up to 50 meV left. The size correction (after Kumagai and Oba) uses a static permittivity of 20 to 23 by axis.", "Only the nearest neighbours are listed, so longer bonds may be left out. In such a compound of Ta, HSE06's gap may be too wide as well as too narrow, and the levels' depths err with it. The edges' error also passes into the formation energies of charged states, and of those with a shallow or localised carrier.", "The remaining notes are on the crystal's structure and ground state.", "In a wide-gap oxide of Ti, V, Nb, Ta, Mo or W, the gap in r²SCAN is typically 0 to 15% below the measured edge of absorption, by our tests."], "values": {"host_band_gap_eV": 5.84, "stable_charges": [1, -1], "transition_levels": [{"charges": "+1/-1", "above_valence_band_eV": 3.46, "below_conduction_band_eV": 2.39}], "formation_energy_with_fermi_level_at_valence_band_top_eV": {"+1": -1.92, "0": 1.77, "-1": 4.99}, "formation_energy_with_fermi_level_in_mid_gap_eV": 1.0, "growth_for_these_energies": {"favours_the_defect": "most", "chemical_potentials_from_elements_at_0_K_eV": {"In": -0.03, "Sr": -3.76}, "in_equilibrium_with": ["solid InO from Alexandria", "solid In₂O₃ from the Materials Project", "solid Sr₂Ta₂O₇ from the Materials Project"]}, "opposite_growth": {"chemical_potentials_from_elements_at_0_K_eV": {"In": -3.49, "Sr": -4.85}, "in_equilibrium_with": ["O₂ gas at 1000 K and 1 bar", "solid Sr₆Ta₂O₁₁ (structure by analogy)"], "adds_to_formation_energy_eV": 2.37}, "capture_of_a_carrier": {"charge_before": -1, "captures": "hole", "zero_phonon_line_eV": 3.23, "relaxation_energy_eV": 1.2, "mean_phonon_energy_meV": 42, "huang_rhys_factor": 28.7, "classical_barrier_to_nonradiative_capture_eV": 0.86, "emission_peak_if_radiative_eV": 2.03, "emission_width_at_300_K_eV": 0.64}}, "structure": {"cell": {"a": 5.735, "b": 5.766, "c": 9.933, "beta": 125.19}, "sites": [["Sr", "4e", 0.2555, 0.0292, 0.7496], ["In", "2a", 0, 0, 0], ["Ta", "2d", 0.5, 0, 0.5], ["O", "4e", 0.1913, 0.0158, 0.2606], ["O", "4e", 0.2623, 0.7064, 0.0352], ["O", "4e", 0.3327, 0.2264, 0.0375]], "relaxed_in": "r²SCAN", "starting_structure": "a measured one from the Crystallography Open Database"}, "ground_state": {"method": "r²SCAN", "program": "our DFT code", "energy_above_hull_meV_per_atom": 0, "magnetic_order": "none"}, "notes_on_the_results": {"notes": ["Aligned by the mean electrostatic potential, HSE06's valence-band top lies 0.76 eV below r²SCAN's, and its conduction-band bottom 0.31 eV above r²SCAN's, whose gap is 4.78 eV with the supercell's settings. These values leave out spin–orbit coupling, which narrows the ground state's gap by 0.03 eV. Unless it is said below, a deep level stays put while those edges move, so its depth changes by that edge's shift.", "The formation energies and levels are from single points in our DFT code with r²SCAN, at the same k-point, on the structures that VASP relaxed: the perfect cell's and the defect's at charges of +1, 0 and −1. The elements' energies are our DFT code's too, as the chemical potentials are. The structures, the spins, the orbitals that decide which states count and the relaxation that follows a capture are VASP's. So are r²SCAN's own gap and band edges above, and the energy by which the perfect crystal traps a carrier, which therefore compares only roughly with the energies here.", "The level (+1/−1) takes more than one electron at once (negative U), and there the charge 0 lies 0.23 eV higher.", "At a charge of +1, it has 6 O at 2.16 to 2.68 Å, where Sr had 8 O at 2.52 to 2.86 Å (of which 2 O are now 3.15 Å away). At a charge of −1, it has 9 O at 2.60 to 3.09 Å, where Sr had 9 O at 2.52 to 3.17 Å.", "At a charge of −1 the defect can capture a hole from the valence-band top, which frees 3.23 eV. The atoms then move, by 2.8 amu^½ Å in mass-weighted distance, and give 1.20 eV to phonons, so the emission peaks at 2.03 eV. Of that relaxation, 0.38 eV is the correction for the cell's size, mostly for the ions' polarisation beyond it. The motion and its forces are only those within the cell. By the forces that set off that motion, the phonons' mean energy is 42 meV, and so the Huang–Rhys factor is 29. That makes the band 0.53 eV wide at half its height in the cold, and 0.64 eV at 300 K. The two states' parabolas cross 0.86 eV up, which is the classical barrier to capture without light. Any error in HSE06's gap passes into these energies. This capture is at the level (0/−1), 3.23 eV above the valence-band top and 2.62 eV below the conduction-band bottom. That isn't among the levels above, since the state at a charge of 0 misses being stable by 0.23 eV where it comes nearest. In that state, with one unpaired electron and 50% of the atoms' spin on one In, it has 6 O at 2.32 to 3.04 Å, where Sr had 8 O at 2.52 to 2.86 Å (of which 2 O are now 2.98 to 3.03 Å away). Stiff modes rule the phonons' mean energy, so the Huang–Rhys factor is a lower bound. The hole is taken from its band's edge, though by this method it first traps itself in this crystal, by 0.59 eV, which would lower the zero-phonon line by as much. In our tests in GaN, this method's emission peaks were 0.15 to 0.9 eV too low.", "O₂ is taken as no richer than at 1000 K and 1 bar, and all else is at 0 K. With the Fermi level less than 1.92 eV above the valence-band top, or less than 0.85 eV below the conduction-band bottom, its energy is below zero, so it would form until it had pushed the Fermi level back."]}, "run_times": {"this_property": ["Our DFT code, r²SCAN single point (20 atoms, 36 k-points): 16 s on 4 vCPUs (Intel Xeon).", "Our DFT code, HSE06 single point with band energies (20 atoms, 24 k-points, bands at 6 k-points): 62 s on 16 vCPUs (AMD EPYC).", "Our DFT code, r²SCAN single point with band energies (20 atoms, 64 k-points, bands at 4 k-points): 21 s on 4 vCPUs (Intel Xeon).", "Our DFT code, r²SCAN DFPT Γ-point phonons, permittivity and Born charges with their ground state (20 atoms, 36 k-points, further k-points of its own for the field's response): 56 s on 16 vCPUs (AMD EPYC).", "pydefect, finite-size charge corrections, 11 runs: 2 s each on 4 vCPUs, summing to 22 s.", "Our DFT code, r²SCAN single point, 4 runs (80 atoms, 1 k-point): from 43 s (charged cell) to 2.1 min (spin-polarised) on 4 vCPUs (Intel Xeon), summing to 4.9 min.", "Its runs, timed or not, include those on the perfect crystal, and any on an element, but not those behind its hull of competing phases."]}}